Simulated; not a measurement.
{"material": "Al₃Sc(111) on PtCoO₂(01−12) (delafossite structure)", "family": "metal films on ceramics with which they would react", "design": {"metal": "Al3Sc(111)", "substrate": "PtCoO2(01-12)"}, "interface": "Al₃Sc(111) on PtCoO₂(01−12) (delafossite structure)", "metal_structure": "L1₂", "model": "A clean film on a clean face, at 0 K. It is strained to a common cell with at least six of its atoms to a layer, and never to a smaller one or a multiple of that, even where the two lattices match, so it usually meets the face at many different sites. The work of adhesion is the work to part them, or twice the metal's surface energy if that is less. The contact angle follows from it by the Young–Dupré equation.", "method": "r²SCAN+rVV10 with PAW at 450 eV, in the DFT code. The learned potential PET-MAD searched for the face's reconstruction and the film's placing, and DFT relaxed the lowest that it found, with the ceramic's lower half held and the film's outer layers rigid. There is no dipole correction. Each material's crystal and surface energy, and an insulator's band edges, were calculated once beforehand, and aren't among this design's timed runs.", "check_against_measurements": {"summary": "This method failed its check. On 45 pairs that would react, changes in the work of adhesion were 1.3 J/m² from those of liquid drops, mostly read at second hand, where 0.45 was allowed and predicting none gives 0.94. Under half of the large changes had the right sign. The drops' works were divided by 0.78, for temperature. A real drop lies on the products of its reaction, while this film lies on the unreacted crystal. The angle was not scored, and the height and any barrier are unchecked.", "properties": {}}, "known_limit": "There is no Hubbard U, and no spin unless the metal is a magnet, so the oxide's metal ions at the cut face may be poorly described.", "warnings": ["The film is perfectly ordered, and none of its elements is let gather at a face. Its contact angle is only formal."], "caution": "Some of these results are doubtful; see the notes after them.", "work_of_adhesion_J_per_m2": 3.0, "work_to_part_J_per_m2": 3.07, "work_to_part_before_sides_relax_J_per_m2": 3.59, "work_to_part_by_PET_MAD_J_per_m2": 2.7, "given_back_as_sides_relax_J_per_m2": {"film": 0.14, "ceramic": 0.38}, "contact_angle_degrees": 0, "metal_surface_energy_J_per_m2": 1.5, "ceramic_surface_energy_mean_of_both_faces_J_per_m2": 1.89, "first_layer_above_highest_ceramic_atom_angstrom": 1.5, "first_layer_to_nearest_ceramic_atom": {"Al–O": {"least_angstrom": 1.82, "mean_angstrom": 2.41, "film_atoms": 12, "film_atoms_near_the_least": 6, "near_means_within_angstrom": 0.35}, "Al–Co": {"least_angstrom": 2.33, "mean_angstrom": 2.94, "film_atoms": 12, "film_atoms_near_the_least": 5, "near_means_within_angstrom": 0.35}, "Al–Pt": {"least_angstrom": 2.44, "mean_angstrom": 2.98, "film_atoms": 12, "film_atoms_near_the_least": 7, "near_means_within_angstrom": 0.35}, "Sc–O": {"least_angstrom": 1.97, "mean_angstrom": 2.35, "film_atoms": 4, "film_atoms_near_the_least": 2, "near_means_within_angstrom": 0.35}, "Sc–Co": {"least_angstrom": 2.56, "mean_angstrom": 2.74, "film_atoms": 4, "film_atoms_near_the_least": 3, "near_means_within_angstrom": 0.35}, "Sc–Pt": {"least_angstrom": 2.79, "mean_angstrom": 2.82, "film_atoms": 4, "film_atoms_near_the_least": 4, "near_means_within_angstrom": 0.35}}, "in_the_top_angstrom_of_a_cell_of_the_bare_face": "1 O, 1 Co and 1 Pt", "area_angstrom2": 120.8, "film_principal_strains": [0.0642, -0.0153], "angle_as_laid_between_film_shortest_in_plane_bond_and_face_shortest_repeat_degrees": 32.0, "k_mesh": [4, 2, 1], "crystals": ["PtCoO₂ is indexed in R-3m, with a = 2.811 Å, c = 17.763 Å, as DFT relaxed it. It started from the Materials Project's entry mp-19210, which PET-MAD relaxed first.", "Al₃Sc is indexed in Pm-3m, with a = 4.079 Å, as DFT relaxed it. It started from the Materials Project's entry mp-2121, which PET-MAD relaxed first."], "structure_relaxed_by_PET_MAD": {"cell_angstrom": [[0.0, 6.14, 0.0], [-19.68, 0.0, 0.0], [0.0, 0.0, 27.869]], "elements": ["O", "O", "O", "O", "O", "O", "O", "Co", "Co", "Co", "Co", "Co", "Co", "Co", "Pt", "Pt", "Pt", "Pt", "Pt", "Pt", "Pt", "O", "O", "O", "O", "O", "O", "O", "O", "O", "O", "O", "O", "O", "O", "Co", "Co", "Co", "Co", "Co", "Co", "Co", "Pt", "Pt", "Pt", "Pt", "Pt", "Pt", "Pt", "O", "O", "O", "O", "O", "O", "O", "O", "O", "O", "O", "O", "O", "O", "Co", "Co", "Co", "Co", "Co", "Co", "Co", "Pt", "Pt", "Pt", "Pt", "Pt", "Pt", "Pt", "O", "O", "O", "O", "O", "O", "O", "O", "O", "O", "O", "O", "O", "O", "Co", "Co", "Co", "Co", "Co", "Co", "Co", "Pt", "Pt", "Pt", "Pt", "Pt", "Pt", "Pt", "O", "O", "O", "O", "O", "O", "O", "Al", "Al", "Al", "Al", "Al", "Al", "Al", "Al", "Al", "Al", "Al", "Al", "Sc", "Sc", "Sc", "Sc", "Al", "Al", "Al", "Al", "Al", "Al", "Al", "Al", "Al", "Al", "Al", "Al", "Sc", "Sc", "Sc", "Sc", "Al", "Al", "Al", "Al", "Al", "Al", "Al", "Al", "Al", "Al", "Al", "Al", "Sc", "Sc", "Sc", "Sc", "Al", "Al", "Al", "Al", "Al", "Al", "Al", "Al", "Al", "Al", "Al", "Al", "Sc", "Sc", "Sc", "Sc"], "positions_angstrom": [[-16.869, 3.188, 5.5], [-14.058, 3.188, 5.5], [-11.246, 3.188, 5.5], [-8.435, 3.188, 5.5], [-5.624, 3.188, 5.5], [-2.812, 3.188, 5.5], [-0.001, 3.188, 5.5], [-15.463, 4.258, 6.016], [-12.652, 4.258, 6.016], [-9.841, 4.258, 6.016], [-7.029, 4.258, 6.016], [-4.218, 4.258, 6.016], [-1.407, 4.258, 6.016], [-18.275, 4.258, 6.016], [-16.869, 1.312, 6.072], [-14.058, 1.312, 6.072], [-11.246, 1.312, 6.072], [-8.435, 1.312, 6.072], [-5.624, 1.312, 6.072], [-2.812, 1.312, 6.072], [-0.001, 1.312, 6.072], [-16.869, 5.479, 6.495], [-14.058, 5.479, 6.495], [-11.246, 5.479, 6.495], [-8.435, 5.479, 6.495], [-5.623, 5.479, 6.495], [-2.812, 5.479, 6.495], [-0.001, 5.479, 6.495], [-15.462, 3.852, 7.828], [-12.651, 3.852, 7.828], [-9.84, 3.852, 7.828], [-7.028, 3.852, 7.828], [-4.217, 3.852, 7.828], [-1.406, 3.852, 7.828], [-18.274, 3.852, 7.828], [-16.868, 5.004, 8.325], [-14.057, 5.004, 8.325], [-11.245, 5.004, 8.325], [-8.434, 5.004, 8.325], [-5.623, 5.004, 8.325], [-2.811, 5.004, 8.325], [0.0, 5.004, 8.325], [-15.462, 1.933, 8.358], [-12.651, 1.933, 8.358], [-9.839, 1.933, 8.358], [-7.028, 1.933, 8.358], [-4.217, 1.933, 8.358], [-1.405, 1.933, 8.358], [-18.274, 1.933, 8.358], [-15.462, 0.008, 8.867], [-12.651, 0.008, 8.867], [-9.84, 0.008, 8.867], [-7.028, 0.008, 8.867], [-4.217, 0.008, 8.867], [-1.406, 0.008, 8.867], [-18.274, 0.008, 8.867], [-16.87, 4.509, 10.163], [-14.058, 4.516, 10.152], [-11.244, 4.511, 10.154], [-8.43, 4.506, 10.164], [-5.62, 4.502, 10.172], [-2.811, 4.5, 10.172], [-0.0, 4.503, 10.17], [-15.463, 5.655, 10.688], [-12.652, 5.663, 10.67], [-9.839, 5.648, 10.691], [-7.029, 5.651, 10.702], [-4.216, 5.644, 10.714], [-1.406, 5.644, 10.711], [-18.272, 5.654, 10.7], [-16.881, 2.574, 10.664], [-14.066, 2.582, 10.647], [-11.237, 2.578, 10.655], [-8.419, 2.57, 10.67], [-5.608, 2.565, 10.691], [-2.814, 2.558, 10.691], [-19.692, 2.565, 10.685], [-16.871, 0.661, 11.196], [-14.063, 0.669, 11.176], [-11.238, 0.662, 11.192], [-8.432, 0.656, 11.203], [-5.62, 0.651, 11.231], [-2.812, 0.648, 11.249], [-0.001, 0.653, 11.227], [-15.418, 5.141, 12.533], [-12.656, 5.173, 12.482], [-9.881, 5.123, 12.529], [-7.074, 5.131, 12.594], [-4.241, 5.108, 12.572], [-1.375, 5.106, 12.557], [-18.221, 5.136, 12.588], [-16.786, 0.133, 13.1], [-14.016, 0.144, 13.082], [-11.286, 0.134, 13.087], [-8.519, 0.119, 13.103], [-5.677, 0.08, 13.158], [-2.804, 0.032, 13.19], [0.054, 0.082, 13.146], [-15.456, 3.218, 13.039], [-12.66, 3.267, 13.004], [-9.851, 3.199, 13.054], [-7.036, 3.189, 13.096], [-4.208, 3.164, 13.142], [-1.396, 3.158, 13.117], [-18.264, 3.198, 13.09], [-15.408, 1.273, 13.62], [-12.654, 1.337, 13.478], [-9.896, 1.257, 13.645], [-7.114, 1.232, 13.678], [-4.232, 1.167, 13.824], [-1.373, 1.176, 13.809], [-18.204, 1.238, 13.672], [-17.756, 8.098, 15.322], [-32.44, 4.909, 15.088], [-27.27, 8.096, 15.333], [-22.537, 4.75, 15.19], [-15.14, 9.559, 15.448], [-29.697, 6.53, 15.304], [-24.976, 9.59, 15.344], [-20.165, 6.356, 15.468], [-15.268, 6.613, 15.304], [-29.944, 9.843, 15.392], [-24.865, 6.501, 15.46], [-20.038, 9.726, 15.326], [-17.604, 4.945, 15.209], [-32.276, 8.018, 15.393], [-27.335, 4.938, 15.215], [-22.453, 7.977, 15.268], [-19.224, 4.959, 17.679], [-14.348, 8.061, 17.647], [-29.048, 5.004, 17.655], [-24.171, 8.055, 17.636], [-16.821, 6.527, 17.62], [-31.539, 9.652, 17.66], [-26.622, 6.5, 17.639], [-21.709, 9.594, 17.639], [-16.804, 9.603, 17.646], [-31.511, 6.483, 17.655], [-26.615, 9.618, 17.666], [-21.724, 6.495, 17.679], [-19.299, 8.047, 17.667], [-14.318, 5.021, 17.663], [-29.081, 8.09, 17.643], [-24.144, 4.958, 17.695], [-16.001, 4.985, 20.014], [-30.761, 8.054, 20.014], [-25.841, 4.985, 20.014], [-20.921, 8.054, 20.014], [-18.461, 9.589, 20.014], [-33.221, 6.52, 20.014], [-28.301, 9.589, 20.014], [-23.381, 6.52, 20.014], [-18.461, 6.52, 20.014], [-33.221, 9.589, 20.014], [-28.301, 6.52, 20.014], [-23.381, 9.589, 20.014], [-16.001, 8.054, 20.014], [-30.761, 4.985, 20.014], [-25.841, 8.054, 20.014], [-20.921, 4.985, 20.014], [-17.641, 8.054, 22.369], [-32.401, 4.985, 22.369], [-27.481, 8.054, 22.369], [-22.561, 4.985, 22.369], [-15.181, 9.589, 22.369], [-29.941, 6.52, 22.369], [-25.021, 9.589, 22.369], [-20.101, 6.52, 22.369], [-15.181, 6.52, 22.369], [-29.941, 9.589, 22.369], [-25.021, 6.52, 22.369], [-20.101, 9.589, 22.369], [-17.641, 4.985, 22.369], [-32.401, 8.054, 22.369], [-27.481, 4.985, 22.369], [-22.561, 8.054, 22.369]]}, "structure_relaxed_by_DFT": {"cell_angstrom": [[0.0, 6.14, 0.0], [-19.68, 0.0, 0.0], [0.0, 0.0, 27.869]], "elements": ["O", "O", "O", "O", "O", "O", "O", "Co", "Co", "Co", "Co", "Co", "Co", "Co", "Pt", "Pt", "Pt", "Pt", "Pt", "Pt", "Pt", "O", "O", "O", "O", "O", "O", "O", "O", "O", "O", "O", "O", "O", "O", "Co", "Co", "Co", "Co", "Co", "Co", "Co", "Pt", "Pt", "Pt", "Pt", "Pt", "Pt", "Pt", "O", "O", "O", "O", "O", "O", "O", "O", "O", "O", "O", "O", "O", "O", "Co", "Co", "Co", "Co", "Co", "Co", "Co", "Pt", "Pt", "Pt", "Pt", "Pt", "Pt", "Pt", "O", "O", "O", "O", "O", "O", "O", "O", "O", "O", "O", "O", "O", "O", "Co", "Co", "Co", "Co", "Co", "Co", "Co", "Pt", "Pt", "Pt", "Pt", "Pt", "Pt", "Pt", "O", "O", "O", "O", "O", "O", "O", "Al", "Al", "Al", "Al", "Al", "Al", "Al", "Al", "Al", "Al", "Al", "Al", "Sc", "Sc", "Sc", "Sc", "Al", "Al", "Al", "Al", "Al", "Al", "Al", "Al", "Al", "Al", "Al", "Al", "Sc", "Sc", "Sc", "Sc", "Al", "Al", "Al", "Al", "Al", "Al", "Al", "Al", "Al", "Al", "Al", "Al", "Sc", "Sc", "Sc", "Sc", "Al", "Al", "Al", "Al", "Al", "Al", "Al", "Al", "Al", "Al", "Al", "Al", "Sc", "Sc", "Sc", "Sc"], "positions_angstrom": [[-16.869, 3.188, 5.5], [-14.058, 3.188, 5.5], [-11.246, 3.188, 5.5], [-8.435, 3.188, 5.5], [-5.624, 3.188, 5.5], [-2.812, 3.188, 5.5], [-0.001, 3.188, 5.5], [-15.463, 4.258, 6.016], [-12.652, 4.258, 6.016], [-9.841, 4.258, 6.016], [-7.029, 4.258, 6.016], [-4.218, 4.258, 6.016], [-1.407, 4.258, 6.016], [-18.275, 4.258, 6.016], [-16.869, 1.312, 6.072], [-14.058, 1.312, 6.072], [-11.246, 1.312, 6.072], [-8.435, 1.312, 6.072], [-5.624, 1.312, 6.072], [-2.812, 1.312, 6.072], [-0.001, 1.312, 6.072], [-16.869, 5.479, 6.495], [-14.058, 5.479, 6.495], [-11.246, 5.479, 6.495], [-8.435, 5.479, 6.495], [-5.623, 5.479, 6.495], [-2.812, 5.479, 6.495], [-0.001, 5.479, 6.495], [-15.462, 3.852, 7.828], [-12.651, 3.852, 7.828], [-9.84, 3.852, 7.828], [-7.028, 3.852, 7.828], [-4.217, 3.852, 7.828], [-1.406, 3.852, 7.828], [-18.274, 3.852, 7.828], [-16.868, 5.004, 8.325], [-14.057, 5.004, 8.325], [-11.245, 5.004, 8.325], [-8.434, 5.004, 8.325], [-5.623, 5.004, 8.325], [-2.811, 5.004, 8.325], [0.0, 5.004, 8.325], [-15.462, 1.933, 8.358], [-12.651, 1.933, 8.358], [-9.839, 1.933, 8.358], [-7.028, 1.933, 8.358], [-4.217, 1.933, 8.358], [-1.405, 1.933, 8.358], [-18.274, 1.933, 8.358], [-15.462, 0.008, 8.867], [-12.651, 0.008, 8.867], [-9.84, 0.008, 8.867], [-7.028, 0.008, 8.867], [-4.217, 0.008, 8.867], [-1.406, 0.008, 8.867], [-18.274, 0.008, 8.867], [-16.87, 4.51, 10.165], [-14.058, 4.516, 10.156], [-11.244, 4.513, 10.156], [-8.432, 4.509, 10.164], [-5.623, 4.501, 10.17], [-2.812, 4.495, 10.172], [-0.0, 4.502, 10.17], [-15.463, 5.662, 10.689], [-12.652, 5.671, 10.667], [-9.836, 5.659, 10.687], [-7.033, 5.657, 10.704], [-4.22, 5.644, 10.71], [-1.404, 5.646, 10.71], [-18.27, 5.658, 10.703], [-16.882, 2.573, 10.659], [-14.064, 2.584, 10.651], [-11.236, 2.582, 10.654], [-8.418, 2.571, 10.659], [-5.611, 2.562, 10.68], [-2.814, 2.553, 10.683], [-19.692, 2.563, 10.678], [-16.871, 0.664, 11.184], [-14.064, 0.673, 11.168], [-11.237, 0.669, 11.176], [-8.43, 0.663, 11.186], [-5.621, 0.652, 11.217], [-2.814, 0.643, 11.235], [-0.002, 0.654, 11.218], [-15.417, 5.157, 12.524], [-12.653, 5.186, 12.469], [-9.879, 5.146, 12.512], [-7.083, 5.141, 12.572], [-4.251, 5.106, 12.553], [-1.376, 5.108, 12.545], [-18.221, 5.147, 12.572], [-16.783, 0.128, 13.146], [-14.005, 0.153, 13.095], [-11.286, 0.145, 13.08], [-8.52, 0.119, 13.149], [-5.685, 0.073, 13.17], [-2.813, 0.021, 13.19], [0.054, 0.076, 13.167], [-15.444, 3.226, 13.02], [-12.65, 3.273, 12.966], [-9.858, 3.215, 13.018], [-7.046, 3.191, 13.055], [-4.226, 3.158, 13.097], [-1.391, 3.16, 13.084], [-18.258, 3.2, 13.046], [-15.402, 1.282, 13.617], [-12.642, 1.358, 13.453], [-9.905, 1.275, 13.625], [-7.11, 1.261, 13.672], [-4.232, 1.178, 13.792], [-1.389, 1.188, 13.776], [-18.204, 1.265, 13.649], [-17.748, 8.055, 15.29], [-32.449, 4.908, 15.076], [-27.302, 8.063, 15.307], [-22.514, 4.755, 15.187], [-15.14, 9.529, 15.436], [-29.742, 6.498, 15.258], [-24.965, 9.626, 15.307], [-20.153, 6.333, 15.454], [-15.244, 6.541, 15.26], [-29.949, 9.739, 15.39], [-24.85, 6.422, 15.43], [-20.045, 9.677, 15.319], [-17.619, 4.905, 15.16], [-32.312, 7.962, 15.364], [-27.366, 4.908, 15.153], [-22.464, 7.95, 15.215], [-19.235, 4.922, 17.655], [-14.361, 8.008, 17.624], [-29.06, 4.967, 17.621], [-24.178, 8.011, 17.6], [-16.829, 6.476, 17.601], [-31.544, 9.602, 17.641], [-26.627, 6.473, 17.61], [-21.708, 9.555, 17.608], [-16.82, 9.558, 17.628], [-31.529, 6.438, 17.64], [-26.623, 9.589, 17.623], [-21.729, 6.456, 17.647], [-19.296, 8.003, 17.626], [-14.338, 4.965, 17.618], [-29.089, 8.038, 17.594], [-24.149, 4.919, 17.669], [-15.999, 4.949, 19.98], [-30.758, 8.018, 19.98], [-25.838, 4.949, 19.98], [-20.919, 8.018, 19.98], [-18.459, 9.553, 19.98], [-33.218, 6.484, 19.98], [-28.298, 9.553, 19.98], [-23.378, 6.484, 19.98], [-18.459, 6.484, 19.98], [-33.218, 9.553, 19.98], [-28.298, 6.484, 19.98], [-23.378, 9.553, 19.98], [-15.999, 8.018, 19.98], [-30.758, 4.949, 19.98], [-25.838, 8.018, 19.98], [-20.919, 4.949, 19.98], [-17.639, 8.018, 22.335], [-32.398, 4.949, 22.335], [-27.478, 8.018, 22.335], [-22.559, 4.949, 22.335], [-15.179, 9.553, 22.335], [-29.938, 6.484, 22.335], [-25.018, 9.553, 22.335], [-20.099, 6.484, 22.335], [-15.179, 6.484, 22.335], [-29.938, 9.553, 22.335], [-25.018, 6.484, 22.335], [-20.099, 9.553, 22.335], [-17.639, 4.949, 22.335], [-32.398, 8.018, 22.335], [-27.478, 4.949, 22.335], [-22.559, 8.018, 22.335]]}, "work_of_adhesion_is_capped": "The calculated work to part is larger than the metal's own work of cohesion, so the work of adhesion is the latter. The work to part is the interface's, and a margin of under about 0.1 J/m² doesn't settle which would break first.", "notes_on_the_results": {"warnings": ["The ceramic's top, from which the height is taken, is at its highest O, and 0.25 Å above the bare face's. Of the atoms in its outer 1 Å, 4 of 11 O have risen by 0.11 to 0.25 Å, 5 of 7 Co have risen by 0.13 to 0.17 Å and 2 of 7 Pt have risen by 0.12 to 0.13 Å. The rest have kept their heights within 0.1 Å.", "By PET-MAD's energies of known phases, these two would react, by 1.31 eV an atom. This is their contact before any new phase has grown."]}, "run_times": ["search of a film's placings with PET-MAD (176 atoms): 120 s on 16 vCPUs (AMD EPYC).", "r²SCAN+rVV10 relaxation of a slab, 5 runs (64 to 176 atoms): 33 to 868 s each on 16 vCPUs (AMD EPYC, Intel Xeon)."]}